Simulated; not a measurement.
{"formula": "Zr4MoRu3", "space_group": "P4/mmm", "property": "plasma frequency and Fermi velocity", "method": {"name": "r²SCAN", "program": "The DFT code and BoltzTraP2 26.3.1", "known_error": "In our tests on 28 metals, its plasma frequencies missed the measured ones by 13% in the median and were mostly too high, most of all in the magnets Fe and FeSn, at 1.7 and 2.6 times the measured."}, "notes": ["BoltzTraP2 interpolated the bands from 5992 irreducible k-points. The sums over the Fermi surface are at 300 K, without spin–orbit coupling. The plasma frequency is Drude's, unscreened. All electrons are taken to have one mean free path λ, which isn't calculated. Correlations that make electrons heavier are left out.", "These are the figures of the magnetic order that is given, and can change much with that order."], "caution": "The crystal's structure or ground state is in some doubt; see the notes after the results.", "values": {"plasma_frequency_eV": 4.91, "rms_fermi_velocity_1e5_m_per_s": 5.73, "resistivity_times_mean_free_path_1e-16_ohm_m2": 12.7, "lowest_plasma_frequency_eV": 3.98, "highest_plasma_frequency_eV": 5.32, "resistivity_times_mean_free_path_along_best_axis_1e-16_ohm_m2": 10.5, "resistivity_times_mean_free_path_along_worst_axis_1e-16_ohm_m2": 22.4}, "structure": {"cell": {"a": 3.269, "c": 13.2}, "sites": [["Zr", "2g", 0, 0, 0.1276], ["Zr", "2g", 0, 0, 0.3757], ["Mo", "1c", 0.5, 0.5, 0], ["Ru", "1d", 0.5, 0.5, 0.5], ["Ru", "2h", 0.5, 0.5, 0.2556]], "relaxed_in": "r²SCAN", "starting_structure": "a calculated one from the Alexandria database"}, "ground_state": {"method": "r²SCAN", "program": "dft", "energy_above_hull_meV_per_atom": 42, "magnetic_order": "antiferromagnetic", "kind_of_order_is_decided_in_this_method": false}, "notes_on_the_results": {"notes": ["The plasma frequency is 5.32 eV in the ab plane and 3.98 along c, with a root mean square of 4.91. On their own k-mesh, these sums have 0.50 states per eV and atom at the Fermi level.", "The resistivity times λ is 10.5 × 10⁻¹⁶ Ω m² in the ab plane and 22.4 along c, with a harmonic mean of 12.7.", "The remaining notes are on the crystal's structure and ground state.", "The magnetic order is undecided, since the lowest states are too close to rank with confidence. Only some starts reach its moments, and DFT often gives such a metal moments that the real one lacks, so this one's may not be real."]}, "run_times": {"this_property": ["r²SCAN single point with band energies, 32 runs (16 atoms, 392 k-points, spin-polarised): from 29 s (bands at 63 k-points) to 5.2 min (bands at 320 k-points) on 16 vCPUs, summing to 58 min.", "BoltzTraP2, band interpolation and Boltzmann transport, 5 runs (16 atoms): from 6 s (24 bands, 63 irreducible k-points) to 37 s (26 bands, 2,210 irreducible k-points) on 4 vCPUs (AMD EPYC), summing to 71 s.", "BoltzTraP2, band interpolation and Boltzmann transport (16 atoms, 26 bands, 5,992 irreducible k-points): 2.9 min on 32 vCPUs (AMD EPYC).", "Together these used 17 vCPU-hours."]}}